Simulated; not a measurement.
{"material": "amorphous NbSmO₄ on Ge", "family": "amorphous insulators on silicon, germanium and other cubic channels", "design": {"channel": "Ge", "host": "Sm", "guest": "Nb", "share": 0.5, "nitrogen": 0}, "what": "one periodic stack of amorphous NbSmO₄ and Ge(001), with two interfaces", "formula": "Nb20Sm20Ge88O96", "method": "A stack is periodic, with two abrupt interfaces on Ge(001), and has no native oxide, interlayer, hydrogen or fixed charge. The insulator has just enough extra anions to take the electrons of the faces' cut bonds. The insulator was melted and quenched between the faces by the learned potential PET-MAD, with every mass set to 25 u, under restraints that keep the channel whole, its back bonds free of anions, the anions apart and the film unpolarised. Then r²SCAN relaxed it for up to about eight steps at one k-point, with the channel's inner planes held, and lined up the two sides by the potentials at their atoms. The insulator's edges are medians over 6 cells of the glass alone, which PET-MAD quenched and r²SCAN relaxed. They are from PBE0 with 1/ε∞ of exact exchange, in one snapshot of PET-MAD's zero-point and 300 K vibrations. The channel's edges are HSE06's at r²SCAN's lattice, with the valence edge raised as spin–orbit coupling raises r²SCAN's. The code is our DFT code, but for the channel's lattice and spin–orbit shift and the glass's ε∞, which are VASP's.", "check_against_measurements": {"summary": "This method failed its check, against internal photoemission from one group on 12 channels and photoemission from seven groups on silicon. Between channels, a change in the insulator's conduction edge over the channel's valence edge was 0.68 eV off (root mean square), where 0.5 was allowed and predicting no change gives 0.70. A change of insulator was 0.69 eV off for electrons, against 0.64, and 0.87 for holes, against 0.92. Without silica, both were about twice as far off as predicting no change. Against internal photoemission, the conduction edges of insulators other than silica lay 0.5 eV too low on silicon, on average, and 0.5 eV too high on germanium. Barriers for holes were 0.7 eV too high on average, and Al₂O₃'s and HfO₂'s on silicon 0.9 to 2.3 eV too high. Nine of the alloy channels weren't compared, SiGe among them. The channel's gap, which the barrier for electrons subtracts, is unchecked, as are the density, the permittivity and the bonds.", "properties": {}}, "known_limit": "Where our DFT code holds a lanthanide's 4f shell in the core, it uses pslibrary's PAW files with an added f projector. That projector was set by agreement with VASP, so a repeat in VASP isn't wholly independent.", "caveats": ["The potential feels no long-range field, and it sets where the ions near the interface end up, and so the interface's dipole. Melting eight pairs again in r²SCAN moved their mean barriers by up to 0.7 eV, and the standard errors leave that out.", "A stack has a gap if r²SCAN gives it over 0.3 eV at its one k-point. The others are averaged in, and the mean is unsound if they are the majority.", "The learned potential treated Sm as Y. DFT has Sm with its 4f shell in the core, so the edges leave out any 4f levels.", "By our own rule, a cell is partly crystallised if its cations' strongest Bragg peak is over half a perfect crystal's. Glassy ones have 0.15 to 0.4 of it, and some lie between.", "The hybrid's gaps of these glasses can miss those of real films by about 2 eV either way. Silica's is 9.9 eV against a measured 8.9 (Afanas'ev and Stesmans, 2000)."], "this_stack": {"electron_barrier_ev": 1.704, "hole_barrier_ev": 3.118, "r2scan_gap_at_one_k_point_ev": 0.69}, "mean_of_all_stacks": {"electron_barrier_ev": 1.969, "hole_barrier_ev": 2.855, "percent_with_a_gap": 100.0}, "partly_crystallised": false, "strongest_bragg_peak_of_the_cations": 0.222, "mean_atom_of_the_channel_faces": {"bonds_to_insulator_anions": 2.125, "bonds_to_insulator_cations": 0.0, "bonds_along_the_face": 0.0, "share_with_under_four_bonds": 0.0}, "largest_force_left_ev_angstrom": 0.58, "quench_ps": 13.8, "structure_from_learned_potential": {"lattice_angstrom": [[11.361, 0.0, 0.0], [0.0, 11.361, 0.0], [0.0, 0.0, 32.21]], "sites_fractional": [["Ge", 0.036, 0.0234, 0.4498], ["Ge", 0.2081, 0.2424, 0.4528], ["Ge", 0.0226, 0.5583, 0.4431], ["Ge", 0.244, 0.7547, 0.4445], ["Ge", 0.5369, 0.0574, 0.4395], ["Ge", 0.7547, 0.2559, 0.4374], ["Ge", 0.517, 0.5497, 0.4486], ["Ge", 0.7171, 0.7676, 0.4422], ["Ge", 0.1267, 0.3914, 0.4016], ["Ge", 0.3704, 0.1555, 0.3999], ["Ge", 0.1271, 0.884, 0.3992], ["Ge", 0.3789, 0.6393, 0.399], ["Ge", 0.6237, 0.3954, 0.4017], ["Ge", 0.8948, 0.1313, 0.3999], ["Ge", 0.6183, 0.8979, 0.3942], ["Ge", 0.871, 0.6535, 0.4004], ["Ge", 0.0082, 0.2597, 0.3544], ["Ge", 0.2594, 0.0078, 0.3555], ["Ge", 0.0043, 0.7597, 0.3538], ["Ge", 0.2573, 0.5062, 0.3553], ["Ge", 0.5063, 0.262, 0.3544], ["Ge", 0.7623, 0.0087, 0.3538], ["Ge", 0.5015, 0.7582, 0.3527], ["Ge", 0.7555, 0.5098, 0.3561], ["Ge", 0.125, 0.125, 0.3086], ["Ge", 0.375, 0.375, 0.3086], ["Ge", 0.125, 0.625, 0.3086], ["Ge", 0.375, 0.875, 0.3086], ["Ge", 0.625, 0.125, 0.3086], ["Ge", 0.875, 0.375, 0.3086], ["Ge", 0.625, 0.625, 0.3086], ["Ge", 0.875, 0.875, 0.3086], ["Ge", 0.0, 0.0, 0.2645], ["Ge", 0.25, 0.25, 0.2645], ["Ge", 0.0, 0.5, 0.2645], ["Ge", 0.25, 0.75, 0.2645], ["Ge", 0.5, 0.0, 0.2645], ["Ge", 0.75, 0.25, 0.2645], ["Ge", 0.5, 0.5, 0.2645], ["Ge", 0.75, 0.75, 0.2645], ["Ge", 0.125, 0.375, 0.2204], ["Ge", 0.375, 0.125, 0.2204], ["Ge", 0.125, 0.875, 0.2204], ["Ge", 0.375, 0.625, 0.2204], ["Ge", 0.625, 0.375, 0.2204], ["Ge", 0.875, 0.125, 0.2204], ["Ge", 0.625, 0.875, 0.2204], ["Ge", 0.875, 0.625, 0.2204], ["Ge", 0.0, 0.25, 0.1764], ["Ge", 0.25, 0.0, 0.1764], ["Ge", 0.0, 0.75, 0.1764], ["Ge", 0.25, 0.5, 0.1764], ["Ge", 0.5, 0.25, 0.1764], ["Ge", 0.75, 0.0, 0.1764], ["Ge", 0.5, 0.75, 0.1764], ["Ge", 0.75, 0.5, 0.1764], ["Ge", 0.125, 0.125, 0.1323], ["Ge", 0.375, 0.375, 0.1323], ["Ge", 0.125, 0.625, 0.1323], ["Ge", 0.375, 0.875, 0.1323], ["Ge", 0.625, 0.125, 0.1323], ["Ge", 0.875, 0.375, 0.1323], ["Ge", 0.625, 0.625, 0.1323], ["Ge", 0.875, 0.875, 0.1323], ["Ge", 0.9996, 0.0013, 0.0847], ["Ge", 0.2478, 0.2511, 0.0858], ["Ge", 0.0056, 0.4993, 0.0895], ["Ge", 0.2533, 0.7464, 0.0881], ["Ge", 0.5034, 0.9931, 0.0887], ["Ge", 0.7491, 0.2498, 0.0873], ["Ge", 0.4952, 0.5012, 0.0861], ["Ge", 0.7517, 0.7507, 0.0874], ["Ge", 0.1275, 0.3874, 0.0414], ["Ge", 0.381, 0.1218, 0.0462], ["Ge", 0.1292, 0.867, 0.0437], ["Ge", 0.3816, 0.6353, 0.0391], ["Ge", 0.6174, 0.369, 0.0434], ["Ge", 0.8702, 0.129, 0.0396], ["Ge", 0.6114, 0.8543, 0.0425], ["Ge", 0.8881, 0.6278, 0.0465], ["Ge", 0.9693, 0.2933, 0.9983], ["Ge", 0.2823, 0.9712, 0.0058], ["Ge", 0.0229, 0.7303, 0.9963], ["Ge", 0.236, 0.5275, 0.9938], ["Ge", 0.5124, 0.2232, 0.9976], ["Ge", 0.7119, 0.0119, 0.0047], ["Ge", 0.5535, 0.6778, 0.9862], ["Ge", 0.7593, 0.4968, 0.0088], ["O", 0.9099, 0.417, 0.7588], ["O", 0.5398, 0.752, 0.9376], ["O", 0.4227, 0.45, 0.5867], ["Sm", 0.7287, 0.802, 0.7462], ["Sm", 0.1224, 0.4447, 0.7081], ["O", 0.636, 0.3815, 0.9306], ["O", 0.5283, 0.1053, 0.7162], ["O", 0.1978, 0.0369, 0.9656], ["O", 0.141, 0.3594, 0.832], ["O", 0.9693, 0.7788, 0.9469], ["O", 0.1285, 0.4339, 0.5247], ["Nb", 0.0817, 0.6134, 0.5414], ["O", 0.3055, 0.5131, 0.7395], ["O", 0.5644, 0.8375, 0.5503], ["Sm", 0.9754, 0.9405, 0.5621], ["Sm", 0.3865, 0.7536, 0.5455], ["Sm", 0.627, 0.691, 0.8724], ["O", 0.1856, 0.6721, 0.8138], ["Sm", 0.3257, 0.1983, 0.6923], ["O", 0.116, 0.9575, 0.6081], ["O", 0.636, 0.207, 0.7845], ["O", 0.2776, 0.1432, 0.5657], ["O", 0.3186, 0.8609, 0.7968], ["O", 0.7468, 0.2747, 0.625], ["Sm", 0.953, 0.3677, 0.825], ["O", 0.9179, 0.3269, 0.5611], ["Nb", 0.6257, 0.664, 0.6626], ["O", 0.8468, 0.0341, 0.8037], ["O", 0.0338, 0.8391, 0.7716], ["O", 0.9918, 0.3791, 0.661], ["Sm", 0.1987, 0.2168, 0.7908], ["O", 0.0339, 0.7667, 0.5414], ["O", 0.3107, 0.8255, 0.4876], ["O", 0.6787, 0.4047, 0.7172], ["Sm", 0.0126, 0.1858, 0.6608], ["Sm", 0.9382, 0.639, 0.8902], ["O", 0.2217, 0.1778, 0.8999], ["Sm", 0.1635, 0.3628, 0.899], ["O", 0.4857, 0.2876, 0.6595], ["O", 0.795, 0.7809, 0.8934], ["O", 0.1891, 0.0797, 0.458], ["Nb", 0.4187, 0.4291, 0.643], ["O", 0.0539, 0.2562, 0.9533], ["O", 0.1653, 0.2741, 0.7272], ["Sm", 0.1878, 0.9366, 0.7465], ["O", 0.2649, 0.7976, 0.9066], ["O", 0.1388, 0.6477, 0.4673], ["Sm", 0.323, 0.0428, 0.511], ["O", 0.2573, 0.7719, 0.7224], ["O", 0.8349, 0.022, 0.8792], ["O", 0.5079, 0.0037, 0.4915], ["O", 0.9451, 0.5621, 0.8273], ["O", 0.0044, 0.1892, 0.8746], ["O", 0.3703, 0.0176, 0.6534], ["O", 0.6512, 0.6282, 0.7236], ["Nb", 0.0091, 0.6828, 0.7905], ["O", 0.4915, 0.5412, 0.6773], ["O", 0.9951, 0.9997, 0.5005], ["O", 0.0568, 0.9695, 0.8884], ["Nb", 0.9008, 0.0836, 0.7452], ["Nb", 0.9734, 0.3609, 0.51], ["O", 0.4383, 0.2663, 0.9523], ["Sm", 0.1801, 0.8465, 0.848], ["O", 0.6989, 0.807, 0.6773], ["Nb", 0.2582, 0.0347, 0.6085], ["O", 0.5322, 0.863, 0.7404], ["O", 0.4784, 0.8201, 0.8636], ["O", 0.4358, 0.5359, 0.4949], ["Nb", 0.6567, 0.9479, 0.5285], ["O", 0.9552, 0.0324, 0.9564], ["Nb", 0.4862, 0.1527, 0.7712], ["O", 0.4388, 0.6615, 0.7815], ["O", 0.2797, 0.4667, 0.9454], ["O", 0.2699, 0.4038, 0.6616], ["O", 0.0075, 0.7679, 0.8478], ["O", 0.246, 0.6199, 0.5537], ["O", 0.7617, 0.5456, 0.8897], ["O", 0.7269, 0.5717, 0.6315], ["Nb", 0.4073, 0.86, 0.9176], ["O", 0.9128, 0.1003, 0.6075], ["O", 0.7461, 0.9297, 0.9586], ["O", 0.112, 0.6136, 0.9754], ["Nb", 0.4001, 0.1837, 0.8833], ["Sm", 0.6638, 0.2316, 0.689], ["Nb", 0.9829, 0.0634, 0.8393], ["Sm", 0.8693, 0.4414, 0.6156], ["O", 0.6491, 0.1133, 0.5527], ["O", 0.6188, 0.118, 0.981], ["O", 0.7821, 0.9455, 0.5682], ["O", 0.1334, 0.024, 0.8139], ["O", 0.6236, 0.6587, 0.4647], ["O", 0.7002, 0.6174, 0.9794], ["O", 0.8507, 0.3943, 0.974], ["Sm", 0.5361, 0.9314, 0.6734], ["O", 0.7874, 0.2953, 0.8634], ["O", 0.4864, 0.5319, 0.9743], ["O", 0.0385, 0.0468, 0.7161], ["O", 0.956, 0.5358, 0.4948], ["O", 0.9647, 0.4359, 0.8988], ["O", 0.9916, 0.1876, 0.792], ["Nb", 0.7737, 0.5045, 0.7518], ["O", 0.193, 0.1612, 0.6454], ["O", 0.6641, 0.0611, 0.6444], ["O", 0.3131, 0.088, 0.7498], ["O", 0.7387, 0.8711, 0.4843], ["Nb", 0.7902, 0.3965, 0.9086], ["Nb", 0.8672, 0.9104, 0.9214], ["Sm", 0.6911, 0.1149, 0.8411], ["O", 0.5082, 0.7542, 0.6377], ["O", 0.641, 0.7743, 0.8088], ["Nb", 0.0891, 0.0973, 0.9291], ["O", 0.6746, 0.4968, 0.7952], ["O", 0.8604, 0.6626, 0.7576], ["O", 0.0619, 0.2471, 0.4817], ["Nb", 0.49, 0.8473, 0.797], ["O", 0.3288, 0.9218, 0.5665], ["O", 0.8315, 0.3284, 0.478], ["Nb", 0.4678, 0.4378, 0.9262], ["Sm", 0.3193, 0.4248, 0.5308], ["O", 0.5372, 0.0085, 0.8084], ["O", 0.3857, 0.8839, 0.9789], ["O", 0.7897, 0.9779, 0.7293], ["Nb", 0.748, 0.1219, 0.6003], ["O", 0.5064, 0.5434, 0.8867], ["O", 0.3165, 0.2604, 0.4917], ["O", 0.8541, 0.2004, 0.7087], ["O", 0.3921, 0.018, 0.9043], ["O", 0.6583, 0.1451, 0.4577], ["Nb", 0.2766, 0.661, 0.7634], ["O", 0.0951, 0.6006, 0.7484], ["O", 0.3741, 0.1731, 0.8256], ["Sm", 0.5032, 0.4946, 0.749], ["O", 0.3664, 0.3519, 0.8845], ["O", 0.4293, 0.3016, 0.7535], ["O", 0.9984, 0.5615, 0.5857], ["O", 0.56, 0.1772, 0.8827]]}, "structure_after_r2scan": {"lattice_angstrom": [[11.361, 0.0, 0.0], [0.0, 11.361, 0.0], [0.0, 0.0, 32.21]], "sites_fractional": [["Ge", 0.0225, 0.0518, 0.4512], ["Ge", 0.246, 0.2304, 0.4371], ["Ge", 0.0151, 0.5382, 0.4386], ["Ge", 0.2237, 0.7445, 0.4378], ["Ge", 0.534, 0.0375, 0.437], ["Ge", 0.7372, 0.2498, 0.4353], ["Ge", 0.5043, 0.5428, 0.4452], ["Ge", 0.7149, 0.7512, 0.44], ["Ge", 0.1211, 0.378, 0.4004], ["Ge", 0.381, 0.1306, 0.3923], ["Ge", 0.106, 0.8881, 0.3996], ["Ge", 0.369, 0.6357, 0.3963], ["Ge", 0.6138, 0.3909, 0.4004], ["Ge", 0.8794, 0.1301, 0.3981], ["Ge", 0.6195, 0.884, 0.3927], ["Ge", 0.8684, 0.6426, 0.398], ["Ge", 0.002, 0.2522, 0.3531], ["Ge", 0.2486, 0.9949, 0.3535], ["Ge", 0.0007, 0.7561, 0.3524], ["Ge", 0.2509, 0.4989, 0.3539], ["Ge", 0.5057, 0.259, 0.3519], ["Ge", 0.7567, 0.0027, 0.3524], ["Ge", 0.4971, 0.7521, 0.3512], ["Ge", 0.7495, 0.5035, 0.3548], ["Ge", 0.125, 0.125, 0.3086], ["Ge", 0.375, 0.375, 0.3086], ["Ge", 0.125, 0.625, 0.3086], ["Ge", 0.375, 0.875, 0.3086], ["Ge", 0.625, 0.125, 0.3086], ["Ge", 0.875, 0.375, 0.3086], ["Ge", 0.625, 0.625, 0.3086], ["Ge", 0.875, 0.875, 0.3086], ["Ge", 0.0, 0.0, 0.2645], ["Ge", 0.25, 0.25, 0.2645], ["Ge", 0.0, 0.5, 0.2645], ["Ge", 0.25, 0.75, 0.2645], ["Ge", 0.5, 0.0, 0.2645], ["Ge", 0.75, 0.25, 0.2645], ["Ge", 0.5, 0.5, 0.2645], ["Ge", 0.75, 0.75, 0.2645], ["Ge", 0.125, 0.375, 0.2204], ["Ge", 0.375, 0.125, 0.2204], ["Ge", 0.125, 0.875, 0.2204], ["Ge", 0.375, 0.625, 0.2204], ["Ge", 0.625, 0.375, 0.2204], ["Ge", 0.875, 0.125, 0.2204], ["Ge", 0.625, 0.875, 0.2204], ["Ge", 0.875, 0.625, 0.2204], ["Ge", 0.0, 0.25, 0.1764], ["Ge", 0.25, 0.0, 0.1764], ["Ge", 0.0, 0.75, 0.1764], ["Ge", 0.25, 0.5, 0.1764], ["Ge", 0.5, 0.25, 0.1764], ["Ge", 0.75, 0.0, 0.1764], ["Ge", 0.5, 0.75, 0.1764], ["Ge", 0.75, 0.5, 0.1764], ["Ge", 0.125, 0.125, 0.1323], ["Ge", 0.375, 0.375, 0.1323], ["Ge", 0.125, 0.625, 0.1323], ["Ge", 0.375, 0.875, 0.1323], ["Ge", 0.625, 0.125, 0.1323], ["Ge", 0.875, 0.375, 0.1323], ["Ge", 0.625, 0.625, 0.1323], ["Ge", 0.875, 0.875, 0.1323], ["Ge", 0.9994, 0.0005, 0.0854], ["Ge", 0.2471, 0.25, 0.0869], ["Ge", 0.0055, 0.4988, 0.0895], ["Ge", 0.2534, 0.7463, 0.0883], ["Ge", 0.5043, 0.9895, 0.0891], ["Ge", 0.7506, 0.2473, 0.0879], ["Ge", 0.4936, 0.5007, 0.087], ["Ge", 0.7499, 0.752, 0.0878], ["Ge", 0.1223, 0.3795, 0.0413], ["Ge", 0.3776, 0.1178, 0.0482], ["Ge", 0.126, 0.8642, 0.0439], ["Ge", 0.3744, 0.6258, 0.0392], ["Ge", 0.6157, 0.3667, 0.0453], ["Ge", 0.868, 0.123, 0.0394], ["Ge", 0.6071, 0.8483, 0.0412], ["Ge", 0.8838, 0.6254, 0.0471], ["Ge", 0.9623, 0.2866, 0.9989], ["Ge", 0.2725, 0.9756, 0.0064], ["Ge", 0.0203, 0.7238, 0.998], ["Ge", 0.2284, 0.5191, 0.9948], ["Ge", 0.5131, 0.2182, 0.0025], ["Ge", 0.7089, 0.0076, 0.0062], ["Ge", 0.5424, 0.6693, 0.9887], ["Ge", 0.7541, 0.4935, 0.0101], ["O", 0.9192, 0.4036, 0.7533], ["O", 0.5244, 0.7414, 0.9395], ["O", 0.42, 0.436, 0.5863], ["Sm", 0.7349, 0.792, 0.7487], ["Sm", 0.1048, 0.4303, 0.7068], ["O", 0.6271, 0.3666, 0.9344], ["O", 0.5046, 0.0791, 0.7134], ["O", 0.1794, 0.0364, 0.9674], ["O", 0.1246, 0.3468, 0.8301], ["O", 0.9639, 0.7743, 0.9493], ["O", 0.113, 0.398, 0.519], ["Nb", 0.0675, 0.5802, 0.5346], ["O", 0.2953, 0.4909, 0.7418], ["O", 0.5556, 0.8096, 0.547], ["Sm", 0.9679, 0.9065, 0.5586], ["Sm", 0.3764, 0.7198, 0.5366], ["Sm", 0.6137, 0.6749, 0.8762], ["O", 0.1739, 0.6616, 0.813], ["Sm", 0.3154, 0.1739, 0.6871], ["O", 0.1105, 0.9213, 0.6058], ["O", 0.618, 0.1823, 0.7798], ["O", 0.2625, 0.119, 0.5608], ["O", 0.3081, 0.8377, 0.793], ["O", 0.7437, 0.2407, 0.6256], ["Sm", 0.93, 0.3529, 0.8241], ["O", 0.8965, 0.2903, 0.557], ["Nb", 0.618, 0.6376, 0.6664], ["O", 0.8326, 0.0037, 0.8018], ["O", 0.988, 0.8249, 0.7654], ["O", 0.9803, 0.366, 0.6567], ["Sm", 0.1808, 0.1996, 0.7873], ["O", 0.0221, 0.7333, 0.532], ["O", 0.2948, 0.8086, 0.4812], ["O", 0.6758, 0.383, 0.7144], ["Sm", 0.0008, 0.1681, 0.6577], ["Sm", 0.9331, 0.6277, 0.8913], ["O", 0.2046, 0.1652, 0.899], ["Sm", 0.1528, 0.3555, 0.8987], ["O", 0.4825, 0.2657, 0.6564], ["O", 0.7876, 0.7666, 0.8965], ["O", 0.1809, 0.0851, 0.4474], ["Nb", 0.4158, 0.409, 0.6424], ["O", 0.0372, 0.2475, 0.9523], ["O", 0.1444, 0.2476, 0.7213], ["Sm", 0.1683, 0.9099, 0.7425], ["O", 0.2525, 0.76, 0.9145], ["O", 0.1338, 0.6251, 0.4605], ["Sm", 0.3029, 0.0181, 0.504], ["O", 0.2561, 0.7457, 0.7194], ["O", 0.8224, 0.0009, 0.8782], ["O", 0.4989, 0.98, 0.4876], ["O", 0.9319, 0.5549, 0.8261], ["O", 0.9886, 0.1672, 0.8727], ["O", 0.3588, 0.9903, 0.6479], ["O", 0.6453, 0.6053, 0.7275], ["Nb", 0.0002, 0.6728, 0.79], ["O", 0.4844, 0.5142, 0.6805], ["O", 0.0166, 0.9802, 0.499], ["O", 0.043, 0.9538, 0.8906], ["Nb", 0.8878, 0.0642, 0.744], ["Nb", 0.9539, 0.3304, 0.5063], ["O", 0.4289, 0.2609, 0.9598], ["Sm", 0.1885, 0.8348, 0.8513], ["O", 0.6966, 0.7799, 0.6789], ["Nb", 0.2483, 0.0051, 0.6032], ["O", 0.5255, 0.8375, 0.7415], ["O", 0.4505, 0.7962, 0.8635], ["O", 0.4245, 0.5272, 0.4922], ["Nb", 0.6447, 0.9237, 0.5261], ["O", 0.937, 0.0284, 0.9569], ["Nb", 0.4664, 0.1226, 0.7687], ["O", 0.4311, 0.6392, 0.7839], ["O", 0.2729, 0.4594, 0.9463], ["O", 0.2661, 0.3814, 0.6599], ["O", 0.0022, 0.763, 0.8458], ["O", 0.2309, 0.5863, 0.5483], ["O", 0.7515, 0.5273, 0.8914], ["O", 0.7101, 0.5502, 0.6313], ["Nb", 0.3869, 0.8405, 0.9195], ["O", 0.9025, 0.0665, 0.6055], ["O", 0.7344, 0.9249, 0.9591], ["O", 0.106, 0.6065, 0.9761], ["Nb", 0.3762, 0.1564, 0.8805], ["Sm", 0.6603, 0.196, 0.6913], ["Nb", 0.967, 0.0372, 0.8384], ["Sm", 0.8483, 0.4168, 0.6114], ["O", 0.6379, 0.0866, 0.5505], ["O", 0.6246, 0.1224, 0.9837], ["O", 0.7688, 0.9188, 0.5658], ["O", 0.1157, 0.9976, 0.8124], ["O", 0.616, 0.6458, 0.4614], ["O", 0.6908, 0.612, 0.9807], ["O", 0.8439, 0.3875, 0.9758], ["Sm", 0.5259, 0.9031, 0.6725], ["O", 0.7672, 0.2761, 0.8667], ["O", 0.479, 0.5225, 0.9764], ["O", 0.0183, 0.0212, 0.712], ["O", 0.9489, 0.5108, 0.4886], ["O", 0.9515, 0.4199, 0.8982], ["O", 0.9709, 0.1639, 0.7915], ["Nb", 0.7737, 0.4808, 0.7487], ["O", 0.1812, 0.1339, 0.6388], ["O", 0.6556, 0.0293, 0.6411], ["O", 0.2966, 0.0618, 0.7477], ["O", 0.7355, 0.8549, 0.482], ["Nb", 0.7787, 0.3794, 0.9112], ["Nb", 0.8581, 0.8993, 0.9234], ["Sm", 0.6725, 0.097, 0.8412], ["O", 0.4989, 0.7223, 0.6414], ["O", 0.6334, 0.7593, 0.8116], ["Nb", 0.0717, 0.087, 0.9287], ["O", 0.6937, 0.4549, 0.7956], ["O", 0.8561, 0.6365, 0.7546], ["O", 0.0123, 0.2086, 0.4758], ["Nb", 0.479, 0.8195, 0.7968], ["O", 0.3179, 0.8949, 0.561], ["O", 0.8037, 0.3272, 0.4763], ["Nb", 0.4576, 0.4203, 0.9301], ["Sm", 0.3108, 0.3964, 0.5293], ["O", 0.5163, 0.9869, 0.8075], ["O", 0.3769, 0.8946, 0.9776], ["O", 0.7554, 0.9862, 0.7254], ["Nb", 0.7398, 0.0919, 0.5978], ["O", 0.4937, 0.5185, 0.8879], ["O", 0.3207, 0.2419, 0.4847], ["O", 0.8544, 0.1936, 0.7123], ["O", 0.3382, 0.983, 0.8944], ["O", 0.6433, 0.1369, 0.4558], ["Nb", 0.2684, 0.6416, 0.7628], ["O", 0.0908, 0.5962, 0.7473], ["O", 0.3584, 0.154, 0.8235], ["Sm", 0.4976, 0.4635, 0.7519], ["O", 0.3628, 0.3242, 0.8872], ["O", 0.4079, 0.2735, 0.7529], ["O", 0.9824, 0.5328, 0.5788], ["O", 0.5332, 0.1297, 0.8877]]}, "definitions": "The barrier for holes is the channel's valence edge less the insulator's, and that for electrons is the insulator's conduction edge less the channel's. By our own rule, the glass's valence edge passes over one filled level for every 20 anions, which in oxides usually puts it 0.2 to 0.7 eV under the highest, and with nitrogen can put it further. Its conduction edge passes over up to as many empty levels that are spread over fewer than ten atoms.", "run_times": ["r²SCAN and HSE06 on the channel's crystal in our DFT code (8 atoms): 44 s on 16 vCPUs (Intel Xeon).", "melt, quench and vibrations of the glass with PET-MAD, 6 runs (96 atoms): 1,449 to 2,962 s each on 4 vCPUs (AMD EPYC).", "r²SCAN relaxation of the glass in our DFT code, 6 runs (96 atoms): 382 to 1,274 s each on 16 vCPUs (Intel Xeon).", "levels of the glass in our DFT code, once with HSE06 and twice with dielectric-dependent PBE0, 6 runs (96 atoms): 202 to 766 s each on 16 vCPUs (AMD EPYC, Intel Xeon).", "melt and quench of the insulator on the channel with PET-MAD, 10 runs (224 atoms): 546 to 1,576 s each on 16 vCPUs (AMD EPYC, Intel Xeon).", "r²SCAN relaxation of the stack in our DFT code, 10 runs (224 atoms): 318 to 678 s each on 16 vCPUs (AMD EPYC, Intel Xeon)."]}